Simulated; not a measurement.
{"formula": "BiGaRh2S6", "space_group": "P2_1/m", "property": "Seebeck coefficient against doping and temperature", "of": {"carriers": "electrons"}, "method": {"name": "Boltzmann equation at a constant relaxation time, on HSE06's bands with spin–orbit coupling, as our own script fitted them to its levels and r²SCAN's", "program": "The DFT code and BoltzTraP2 26.3.1", "known_error": "In our tests on 16 doped crystals with gaps under 1 eV in r²SCAN, it missed 66 measured coefficients by 20 μV/K in the median, and nine in ten by under 70."}, "notes": ["BoltzTraP2 interpolated the bands from 194 k-points that symmetry leaves distinct, and misses further points near the edges by about 3 meV.", "Each mass is that of one parabolic band with as many electrons and the same conductivity or Seebeck coefficient.", "The values without an axis are for grains of all orientations side by side. In so low a symmetry the axes are the conductivity's principal ones, which are found anew at each doping and temperature.", "While one sign of carrier conducts, the coefficient depends on how the relaxation time changes with energy, and not on its length. The second set of values has scattering in proportion to the density of states, which in doped crystals missed measurements by more, nearly always falling short, and sometimes had the wrong sign.", "The highest power factor is sought among the dopings of 10¹⁷ to 10²¹ per cm³ that give the coefficient the carriers' own sign, and leave the Fermi level within 0.5 eV of the gap.", "Doping only moves the Fermi level in the static crystal's bands, which is crude at 10²¹ per cm³. Phonon drag and polarons are left out, and whether the crystal can be so doped or so heated isn't calculated."], "caution": "The crystal's structure or ground state is in some doubt; see the notes after the results.", "structure": {"cell": {"a": 10.569, "b": 3.668, "c": 11.506, "beta": 116.11}, "sites": [["Bi", "2e", 0.097, 0.25, 0.3704], ["Ga", "2e", 0.6622, 0.25, 0.9172], ["Rh", "2e", 0.2508, 0.25, 0.7552], ["Rh", "2e", 0.4568, 0.25, 0.3543], ["S", "2e", 0.0492, 0.25, 0.7996], ["S", "2e", 0.2504, 0.25, 0.1447], ["S", "2e", 0.457, 0.25, 0.7223], ["S", "2e", 0.6343, 0.25, 0.5693], ["S", "2e", 0.6398, 0.25, 0.1034], ["S", "2e", 0.8554, 0.25, 0.3921]], "relaxed_in": "r²SCAN", "starting_structure": "a calculated one from the Open Quantum Materials Database"}, "values": {"net_doping_per_cm3": [1e+18, 1e+19, 1e+20, 1e+21], "seebeck_coefficient_microvolt_per_K": {"300 K": [-618, -420, -224, -61], "600 K": [-692, -493, -296, -112], "900 K": [-729, -533, -335, -142]}, "seebeck_coefficient_with_scattering_by_density_of_states_microvolt_per_K": {"300 K": [-578, -380, -187, -20], "600 K": [-650, -452, -254, -70], "900 K": [-692, -496, -298, -109]}, "seebeck_coefficient_by_axis_microvolt_per_K": {"best conducting": {"300 K": [-621, -422, -227, -61], "600 K": [-690, -492, -294, -106], "900 K": [-725, -528, -330, -134]}, "second": {"300 K": [-608, -410, -213, -31], "600 K": [-669, -471, -273, -83], "900 K": [-707, -510, -312, -122]}, "third": {"300 K": [-645, -448, -262, -131], "600 K": [-767, -569, -372, -182], "900 K": [-791, -598, -399, -194]}}, "conductivity_over_relaxation_time_1e18_per_ohm_m_s": {"300 K": [0.022, 0.22, 2.1, 14], "600 K": [0.016, 0.16, 1.5, 12], "900 K": [0.012, 0.12, 1.2, 9.5]}, "conductivity_over_relaxation_time_by_axis_1e18_per_ohm_m_s": {"best conducting": {"300 K": [0.037, 0.37, 3.6, 25], "600 K": [0.027, 0.27, 2.6, 20], "900 K": [0.02, 0.2, 2.0, 16]}, "second": {"300 K": [0.024, 0.24, 2.2, 13], "600 K": [0.015, 0.15, 1.4, 9.4], "900 K": [0.01, 0.1, 0.98, 7.3]}, "third": {"300 K": [0.0043, 0.043, 0.42, 5.1], "600 K": [0.0049, 0.049, 0.5, 5.6], "900 K": [0.0052, 0.052, 0.52, 5.4]}}, "undoped_seebeck_coefficient_microvolt_per_K": {"900 K": 85}, "undoped_seebeck_coefficient_with_scattering_by_density_of_states_microvolt_per_K": {"900 K": 256}, "undoped_seebeck_coefficient_by_axis_microvolt_per_K": {"best conducting": {"900 K": -86}, "second": {"900 K": 401}, "third": {"900 K": -85}}, "undoped_conductivity_over_relaxation_time_1e18_per_ohm_m_s": {"900 K": 0.00075}, "undoped_conductivity_over_relaxation_time_by_axis_1e18_per_ohm_m_s": {"best conducting": {"900 K": 0.0011}, "second": {"900 K": 0.00079}, "third": {"900 K": 0.00041}}, "undoped_carriers_of_each_sign_per_cm3": {"900 K": 2.9e+16}, "fermi_level_above_the_conduction_band_bottom_eV": {"300 K": [-0.13, -0.07, 0.0, 0.11], "600 K": [-0.31, -0.19, -0.07, 0.08], "900 K": [-0.52, -0.34, -0.16, 0.05]}, "conductivity_mass_in_electron_masses": {"300 K": [1.3, 1.3, 1.4, 2.0], "600 K": [1.8, 1.8, 1.9, 2.4], "900 K": [2.4, 2.4, 2.4, 3.0]}, "seebeck_mass_in_electron_masses": {"300 K": [2.6, 2.6, 2.5, 2.1], "600 K": [2.3, 2.3, 2.3, 2.1], "900 K": [2.1, 2.1, 2.1, 1.9]}, "highest_power_factor_over_relaxation_time_1e10_W_per_m_K2_s": {"300 K": 11, "600 K": 18, "900 K": 21}, "doping_at_that_power_factor_per_cm3": {"300 K": 2e+20, "600 K": 4e+20, "900 K": 6e+20}, "seebeck_coefficient_at_that_power_factor_microvolt_per_K": {"300 K": -171, "600 K": -182, "900 K": -189}, "gap_of_these_bands_eV": 1.55}, "ground_state": {"method": "r²SCAN", "program": "dft", "energy_above_hull_meV_per_atom": 3, "magnetic_order": "none"}, "notes_on_the_results": {"notes": ["The bands are r²SCAN's, corrected by a fit to HSE06's own levels at 48 k-points. Near the edges the fit misses a point that is left out of it by about 13 meV, on average.", "The bands have a gap of 1.55 eV, against a gap of 0.82 eV in r²SCAN with spin–orbit coupling.", "Within 0.3 eV of their bottom, the conduction bands have minima at a point near k = (0.23, 0.3, −0.19) (2 valleys), at a point near k = (0.5, 0.36, −0.5) (2 valleys, 0.16 eV higher) and at a point near k = (0.5, 0.22, 0) (2 valleys, 0.26 eV higher). Here k is in the reciprocal axes of the conventional cell. Near the valence band's top the fit misses one of HSE06's own levels by 35 meV. Valleys with a barrier of under 15 meV between them count as one.", "The undoped values hang on the gap, and the coefficient above all on the assumption that electrons and holes have the same relaxation time. At 900 K they hold only for a perfect crystal, since a real one's defects can outnumber so few carriers. At 300 and 600 K the gap is too wide for the sums to give them.", "The remaining notes are on the crystal's structure and ground state.", "Spin–orbit coupling narrows the gap in r²SCAN little, if at all. In our tests on such compounds of Pb, Bi or Po, that gap was typically 20 to 30% narrower than HSE06's, which may itself be too wide."]}, "run_times": {"this_property": ["r²SCAN+SOC single point with band energies, 8 runs (20 atoms, 48 k-points): from 14 s (bands at 5 k-points) to 1.7 min (bands at 56 k-points) on 16 vCPUs, summing to 7.7 min.", "Gaussian-process model of a hybrid's correction to the bands, 4 runs: 2 s each on 4 vCPUs (AMD EPYC), summing to 8 s.", "HSE06+SOC single point with band energies, 7 runs (20 atoms, 15 k-points, bands at 6 k-points, light settings): 53 s to 2.8 min each on 32 vCPUs, summing to 13 min.", "BoltzTraP2, band interpolation and Boltzmann transport (20 atoms, 16 bands, 194 irreducible k-points): 5 s on 4 vCPUs (AMD EPYC).", "BoltzTraP2, band interpolation and search for valleys (20 atoms, 16 bands, 194 irreducible k-points): 2 s on 4 vCPUs (AMD EPYC).", "Together these used 9.2 vCPU-hours."]}}